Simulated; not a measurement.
{"formula": "Ba3YPtRuO9", "space_group": "C2/m", "property": "band gap", "method": {"name": "HSE06, without phonons or spin–orbit coupling", "program": "dft", "known_error": "In our one test on a magnet of a 4d or 5d metal HSE06's gap was about 2 eV wider than the measured one, and in 44 magnetic insulators of 3d metals it missed by 0.7 eV on average."}, "notes": ["Whether the gap is direct is judged in the zone of the magnetic cell, which is twice as large as the crystal's primitive cell and folds its bands.", "Spin–orbit coupling, which is left out, may change this gap.", "The remaining notes are on the crystal's structure and ground state.", "The magnetic orders were compared without spin–orbit coupling, which is strong on Ru, and can change which is lowest.", "r²SCAN can choose the wrong magnetic order, or give one to a crystal that really has none."], "caution": "The crystal's structure or ground state is in some doubt; see the notes after the results.", "structure": {"cell": {"a": 10.204, "b": 5.895, "c": 14.769, "beta": 91.3}, "sites": [["Ba", "4i", 0.0027, 0, 0.242], ["Ba", "4i", 0.3303, 0, 0.3988], ["Ba", "4i", 0.3365, 0, 0.0847], ["Y", "2a", 0, 0, 0], ["Y", "2c", 0, 0, 0.5], ["Pt", "4i", 0.3282, 0, 0.8365], ["Ru", "4i", 0.3394, 0, 0.656], ["O", "4i", 0.1658, 0, 0.9079], ["O", "4i", 0.1904, 0, 0.5752], ["O", "4i", 0.4841, 0, 0.7517], ["O", "8j", 0.075, 0.2634, 0.4088], ["O", "8j", 0.096, 0.2622, 0.0834], ["O", "8j", 0.2424, 0.2746, 0.2592]], "relaxed_in": "r²SCAN", "starting_structure": "a calculated one from the Materials Project"}, "values": {"band_gap_eV": 1.66, "gap_type": "indirect, but nearly direct", "least_direct_gap_eV": 1.68, "band_gap_with_spin_orbit_eV": null}, "ground_state": {"method": "r²SCAN", "program": "dft", "energy_above_hull_meV_per_atom": 8, "band_gap_eV": 0.7, "band_gap_with_spin_orbit_eV": 0.56, "magnetic_order": "antiferromagnetic"}, "notes_on_the_results": {"notes": ["HSE06 with spin–orbit coupling isn't set up here for magnets. The change that the coupling makes in r²SCAN would leave a gap of 1.52 eV, but what it does to this partly filled shell there needn't hold in HSE06.", "The remaining notes are on the crystal's structure and ground state.", "The crystal's relaxation began in space group P-3m1 with 30 atoms in the primitive cell, and didn't keep that symmetry.", "The ground state's band edges weren't searched for again with spin–orbit coupling, so its gap with that may be too wide."]}, "run_times": {"this_property": ["HSE06 single point with band energies (60 atoms, 6 k-points, bands at 8 k-points, spin-polarised): 2.5 min on 32 vCPUs (AMD EPYC)."]}}